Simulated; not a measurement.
{"formula": "Bi2W2O9", "space_group": "Pbcn", "property": "point defect", "of": {"defect": "Cl on O's site", "site": ["O", "8d", 0.0879, 0.4694, 0.9937]}, "method": {"name": "r²SCAN supercell at one k-point, searched from several starting structures in PBEsol, relaxed in VASP, given its energies by single points in our DFT code, corrected for its size, and set against HSE06's band edges", "program": "VASP 6.6.1 for the supercells' structures, with our DFT code for their energies, our DFT code for the band edges and the permittivity, and pydefect 0.10.1 for the correction", "known_error": "Twenty donors' levels were 0.15 eV from measured ones on average, but the seven deeper than 0.1 eV were 0.4 off and the worst 1.4; formation energies were 0.5 eV off for Schottky and Frenkel pairs, nearly all in halides, and a like calculation of neutral oxygen vacancies was 0.8 eV off. All those tests but the oxygen vacancies' had VASP's energies for the supercells, and not our DFT code's. The cells weren't relaxed again in our DFT code, which would usually change the energies only slightly."}, "notes": ["Only the nearest neighbours are listed, so longer bonds may be left out. In such a compound of Bi and W, HSE06's gap may be too wide as well as too narrow, and the levels' depths err with it. The edges' error also passes into the formation energies of charged states, and of those with a shallow or localised carrier."], "caution": "Some of these results are doubtful; see the notes after them.", "values": {"host_band_gap_eV": 3.57, "stable_charges": null, "transition_levels": [{"charges": "+1/0", "above_valence_band_eV": null, "below_conduction_band_eV": null}], "formation_energy_with_fermi_level_at_valence_band_top_eV": {"+1": -0.73, "0": null}, "formation_energy_with_fermi_level_in_mid_gap_eV": 1.05, "growth_for_these_energies": {"favours_the_defect": "most", "chemical_potentials_from_elements_at_0_K_eV": {"Cl": -1.79, "O": -2.46}, "in_equilibrium_with": ["elemental Bi", "solid W₉O₂₆ (structure by analogy)", "solid BiOCl from the Materials Project"]}}, "structure": {"cell": {"a": 23.836, "b": 5.436, "c": 5.458}, "sites": [["Bi", "8d", 0.1963, 0.2282, 0.1342], ["W", "8d", 0.0764, 0.2543, 0.6666], ["O", "4c", 0, 0.6911, 0.25], ["O", "8d", 0.0655, 0.0424, 0.4254], ["O", "8d", 0.0879, 0.4694, 0.9937], ["O", "8d", 0.1515, 0.1809, 0.7268], ["O", "8d", 0.2498, 0.012, 0.4141]], "relaxed_in": "r²SCAN", "starting_structure": "a measured one from the Crystallography Open Database"}, "ground_state": {"method": "r²SCAN", "program": "our DFT code", "energy_above_hull_meV_per_atom": 0, "magnetic_order": "none"}, "notes_on_the_results": {"notes": ["Charges from +1 to −1 were calculated, in a supercell of 208 atoms whose images lie 10.9 Å apart. There, at one mean-value k-point, away from Γ, VASP relaxed 13 defect structures with PBEsol, and then, with r²SCAN, the best at each charge that the defect held. A relaxation stops, often at its first step in the second functional, once it is predicted to gain under 4 meV more in the first or 8 meV in the second, and that gain is counted. One that runs out of steps may have up to 50 meV left. The size correction (after Kumagai and Oba) uses a static permittivity of 31 to 56 by axis. Of three sites it is on the one that is lowest at a charge of +1, by 0.19 and 0.27 eV in PBEsol. Its other charges were started only there, and on another site its levels may differ. Of the nine sites that O has, only three were calculated.", "Aligned by the mean electrostatic potential, HSE06's valence-band top lies 0.51 eV below r²SCAN's, and its conduction-band bottom 0.33 eV above r²SCAN's, whose gap is 2.73 eV with the supercell's settings. These values leave out spin–orbit coupling, which narrows the ground state's gap by 0.09 eV. Unless it is said below, a deep level stays put while those edges move, so its depth changes by that edge's shift.", "The formation energies and levels are from single points in our DFT code with r²SCAN, at the same k-point, on the structures that VASP relaxed: the perfect cell's and the defect's at charges of +1, 0 and −1. The elements' energies are our DFT code's too, as the chemical potentials are. The structures, the spins, the orbitals that decide which states count and the trapped electron's binding are VASP's. So are r²SCAN's own gap and band edges above.", "The level (+1/0) isn't settled: at a charge of 0, the search for a trapped electron found only one that has at most a quarter of its orbital on any one atom, and whose depth this method can't give. Such a carrier can still be a small polaron that one atom shares with its neighbours. By r²SCAN or r²SCAN+rVV10, with the self-interaction taken out, most that we examined had over two thirds of their orbital on seven atoms. At a charge of −1 the electron has a wide orbital made of the band's own states, so that electron's energy is counted from the conduction-band bottom, and moves with it from r²SCAN to HSE06.", "At a charge of +1, it has 2 W at 2.44 to 2.48 Å and 7 O at 2.71 to 2.95 Å, where O had 2 W at 1.79 to 2.15 Å and 6 O at 2.62 to 2.86 Å, and lies 0.3 Å off the site. At a charge of −1, it has 2 W at 2.45 Å, 7 O at 2.77 to 2.98 Å and 1 Bi at 2.93 Å, where O had 2 W at 1.79 to 2.15 Å, 7 O at 2.62 to 2.86 Å and 1 Bi at 3.00 Å, and lies 0.4 Å off the site.", "At a charge of −1 the extra electrons spread widely from each of the search's usual starting structures that settled in PBEsol, whose conduction band lies too low. So four distorted starting structures were relaxed again at a k-point where that band lies 0.25 eV higher. None gave a settled structure with those electrons localised in the gap. A DX centre isn't ruled out.", "These further numbers aren't settled. A state at a charge of 0 isn't counted, since a carrier might trap itself more deeply. If it is counted, then by r²SCAN's own states, at +1, 0 and −1, (+1/0) lies 0.42 eV below the conduction-band bottom, and (0/−1) lies 0.29 eV below the conduction-band bottom. A carrier in a wide orbital is counted from its band edge there, and moves with it from r²SCAN to HSE06. The energy of an electron in a wide orbital depends on the cell. At its one k-point, the perfect crystal's lowest empty level lies 0.06 eV above the conduction-band bottom. At a charge of 0 the search for a trapped electron found one that is bound by 0.82 eV, but only 24% of it lies on its leading atom. The distortion that traps the electron costs 0.50 eV, so that its light would peak at 2.25 eV.", "Whether a charge more negative than 0 is stable isn't known, since that turns on an energy that this method can't give.", "These numbers aren't settled, and are only for information. The charges that came out stable are +1 and −1. With the Fermi level at the valence-band top, the formation energy came out at 2.82 eV or less at a charge of 0 and 5.68 eV at −1. A bound isn't a run's energy, but that of the next charge with a weakly bound carrier added. Counted from the valence-band top, the runs put the level (+1/−1) at 3.21 eV.", "Cl₂ and O₂ are taken as no richer than at 1000 K and 1 bar, and all else is at 0 K. With the Fermi level less than 0.73 eV above the valence-band top its energy is below zero, so it would form until it had pushed the Fermi level back. The supercell's shape and volume were held, and the strain around this Cl reaches its images, so the formation energies may be too high or too low.", "The remaining notes are on the crystal's structure and ground state.", "The crystal's relaxation began in space group Pna2_1 with 52 atoms in the primitive cell, and ended within 0.03 Å of the higher symmetry of space group Pbcn.", "Without spin–orbit coupling, a wide gap in r²SCAN of an oxide of Bi is typically within about 10% of the measured edge of absorption."]}, "run_times": {"this_property": ["Our DFT code, r²SCAN single point, 4 runs: from 45 s (52 atoms, 18 k-points) to 11 min (208 atoms, 1 k-point, charged cell) on 4 vCPUs, summing to 23 min.", "Our DFT code, r²SCAN single point, 2 runs: 35 s (52 atoms, 50 k-points) and 8.1 min (208 atoms, 1 k-point, spin-polarised) on 16 vCPUs.", "Our DFT code, HSE06 single point with band energies (52 atoms, 18 k-points, bands at 4 k-points): 6.8 min on 32 vCPUs (AMD EPYC).", "Our DFT code, r²SCAN single point with band energies (52 atoms, 30 k-points, bands at 4 k-points): 36 s on 16 vCPUs (AMD EPYC).", "Our DFT code, r²SCAN DFPT Γ-point phonons, permittivity and Born charges with their ground state (52 atoms, 24 k-points, further k-points of its own for the field's response): 12 min on 16 vCPUs (AMD EPYC).", "pydefect, finite-size charge corrections, 17 runs: 3 to 7 s each on 4 vCPUs, summing to 70 s.", "Its runs, timed or not, include those on the perfect crystal, and any on an element, but not those behind its hull of competing phases."]}}